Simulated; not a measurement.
{"formula": "EuI2", "space_group": "Pnma", "property": "orbital make-up of the electronic states", "method": {"name": "r²SCAN+rVV10, with Löwdin's projections of the states", "program": "our DFT code", "known_error": "In our tests on 61 crystals, our DFT code and VASP agreed within 0.05 eV on a centre and 1 point on a share nine times in ten, but another choice of orbitals often changes a share by 10 to 60% of itself, and typically moves a centre by 0.1 eV, or by 0.3 for an early metal's d and 0.7 for a metal's p."}, "notes": ["Our DFT code projects the states on free atoms' orbitals, made orthogonal by Löwdin's method, and our own script averages over energy, so counts and shares are approximate.", "A shell's centre is the mean energy of the middle 80% of its filled states, over all its element's atoms, and its marks are the means around their 10% and 90% points. Its count includes its share of the bonds, so a formally empty shell has one too.", "Energies are from the valence-band top, and states are counted down to −12 eV, or −17 for Eu 5d and I 5p. A shell may have gaps between its marks, so its centre is a mean and needn't be a level. Weight in a distant band can pull a mark far out, and the centre too.", "The shares of the highest filled and the lowest empty state are means over any states that are degenerate with them. Those within 0.3 eV can differ, since a flatter band nearby can outweigh that state.", "The rest of the states lies in shells that aren't named, such as most elements' outer s, or in no orbital, as between the atoms. Most metals' empty p shells aren't projected on, so their neighbours' counts and shares take in part of that weight.", "The d shell of Eu is wide enough to take in part of the neighbours' states, so its weight in the filled states can be too high.", "These states are calculated without spin–orbit coupling, which would split Eu 4f and I 5p.", "The remaining notes are on the crystal's structure and ground state.", "r²SCAN can make the volume of a compound of divalent Eu 5% too small.", "r²SCAN puts europium's filled 4f states too high, so the real gap may be much wider than r²SCAN's.", "With spin–orbit coupling a gap in r²SCAN+rVV10 is usually too narrow, so it needn't be nearer the real one than the gap without.", "r²SCAN+rVV10 can choose the wrong magnetic order, or give one to a crystal that really has none."], "structure": {"cell": {"a": 12.216, "b": 4.788, "c": 8.337}, "sites": [["Eu", "4c", 0.1729, 0.25, 0.129], ["I", "4c", 0.3815, 0.25, 0.8815], ["I", "4c", 0.3938, 0.25, 0.3712]], "relaxed_in": "r²SCAN+rVV10", "starting_structure": "a measured one from the Crystallography Open Database"}, "values": {"filled_shells": {"Eu 5d": {"electrons_per_atom": 1.3, "centre_eV": null, "lower_mark_eV": null, "upper_mark_eV": -3.0}, "Eu 4f": {"electrons_per_atom": 7.0, "centre_eV": -0.11, "lower_mark_eV": -0.2, "upper_mark_eV": 0.0}, "I 5p": {"electrons_per_atom": 5.3, "centre_eV": -3.75, "lower_mark_eV": -4.8, "upper_mark_eV": -2.8}}, "shares_within_0.3_eV_of_the_valence_band_top_percent": {"Eu 4f": 99, "I 5p": 1}, "shares_within_0.3_eV_of_the_conduction_band_bottom_percent": {"Eu 5d": 78, "I 5p": 5, "Eu 4f": 1, "the rest": 16}, "shares_of_the_highest_filled_state_percent": {"Eu 4f": 95, "I 5p": 5, "Eu 5d": 1}, "shares_of_the_lowest_empty_state_percent": {"Eu 5d": 73, "I 5p": 5, "the rest": 22}, "other_spins_edge_below_the_valence_band_top_eV": 2.44, "other_spins_edge_above_the_conduction_band_bottom_eV": 0.5, "top_and_bottom_have_opposite_spins": false}, "ground_state": {"method": "r²SCAN+rVV10", "program": "our DFT code", "energy_above_hull_meV_per_atom": 0, "magnetic_order": "ferromagnetic"}, "notes_on_the_results": {"notes": ["Part of Eu 5d lies far down, among the s bands, which pull its lower mark down to −13.8 eV, and can pull its centre too, which comes out at −5.45 eV, so neither is given as a value."]}, "run_times": {"this_property": ["Our DFT code, r²SCAN+rVV10 single point with density of states (12 atoms, 54 k-points, 420-point k-mesh for the density of states, spin-polarised): 81 s on 16 vCPUs (AMD EPYC)."]}}